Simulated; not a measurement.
{"formula": "LaIr2GaP", "space_group": "P4/nmm", "property": "surface energy and work function", "of": {"face": "(1 1 2)", "termination": "P, with Ir at 0.12 Å beneath it as cut"}, "method": {"name": "r²SCAN on a slab", "program": "dft", "known_error": "In our r²SCAN tests, work functions were 0.2 eV too low on average and up to 0.7 (37 faces of 16 crystals), and five elements' mean surface energies within 21% of measurement; compounds' are untested."}, "notes": ["The surface stress is rough: in our test on one face of a metal, it went from 0.8 to 1.9 N/m with the mesh and the thickness.", "The cut breaks 11.5 La–Ir (3.09 to 3.32 Å), 5.8 Ir–Ga (2.59 Å), 5.8 Ir–P (2.45 Å), 5.8 La–Ga (3.31 Å), 5.8 La–P (3.18 Å), 2.9 Ga–Ga (2.91 Å) and 2.9 Ir–Ir (2.91 Å) bonds per nm², for the two new faces together.", "The slab is bare and stoichiometric. A learned potential (PET-OMat) chose its cut and starting positions, from which r²SCAN relaxed it. A reconstruction may have been missed, and no other thickness was tried.", "The values leave out spin–orbit coupling."], "structure": {"origin_choice": 2, "cell": {"a": 4.122, "c": 10.404}, "sites": [["La", "2c", 0.25, 0.25, 0.2507], ["Ir", "2a", 0.75, 0.25, 0], ["Ir", "2c", 0.25, 0.25, 0.6507], ["Ga", "2b", 0.75, 0.25, 0.5], ["P", "2c", 0.25, 0.25, 0.872]], "relaxed_in": "r²SCAN", "starting_structure": "a guess, made by putting other elements into another crystal's structure, and relaxing or resizing it with learned potentials", "slab": {"atoms": 50, "thickness_A": 12.7, "surface_cell": {"a": 5.83, "b": 11.93, "gamma": 90.0}}}, "values": {"surface_energy_J_per_m2": 0.96, "work_function_eV": 3.64, "tensile_surface_stress_averaged_over_directions_N_per_m": 2.4, "outer_atoms_move_out_from_slab_middle_A": {"P": -0.13}}, "ground_state": {"method": "r²SCAN", "program": "dft", "energy_above_hull_meV_per_atom": 23, "magnetic_order": "none"}, "run_times": {"this_property": ["The learned potential PET-OMat, first guess at the structure, which DFT may not use (10 atoms): 9 s on 4 vCPUs (AMD EPYC).", "The learned potential PET-OMat, screening and relaxations of candidate slabs, 3 runs (at most 112 atoms): from 27 s (1 face) to 4.0 min (13 faces) on 16 vCPUs (AMD EPYC), summing to 5.7 min.", "r²SCAN relaxation in a fixed cell, 3 runs (cell with vacuum): from 42 s (20 atoms, 81 k-points, 5 steps) to 2.3 min (50 atoms, 28 k-points, 6 steps) on 16 vCPUs (Intel Xeon), summing to 3.9 min.", "r²SCAN single point, 6 runs: from 21 s (10 atoms, 1,372 k-points) to 1.8 min (20 atoms, 196 k-points, cell with vacuum) on 16 vCPUs (Intel Xeon), summing to 6.0 min.", "Together these used 4.2 vCPU-hours.", "These runs were for 3 cuts of its faces together."]}}